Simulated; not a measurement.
{"formula": "Ba4Ir3TaO12", "space_group": "R-3m", "property": "dielectric response", "method": {"name": "r²SCAN perturbation theory, at 0 K", "program": "dft"}, "notes": ["In our tests on crystals that have gaps under 1.5 eV and no Pb or Bi, the electronic permittivity was up to 40% off.", "The indices and the reflectance, at normal incidence, hold well below the gap and above the vibrations, and the polarisability is by Clausius and Mossotti's relation. A single permittivity is a mean over directions, and the single index and the reflectance follow from the mean electronic permittivity. The principal indices are listed lowest first, and the birefringence is their spread.", "Tensors have x along a and y in the plane of a and b, and a Born tensor is that of the atom at its site's listed position, with a row for each direction of the field. An element's sites are numbered in the structure's order.", "The listed frequencies are harmonic, at Γ and transverse, with each degenerate set given once. Stability away from Γ wasn't calculated.", "The values leave out spin–orbit coupling."], "caution": "Some of these results are doubtful; see the notes after them.", "values": {"static_permittivity": 23.8, "electronic_permittivity": 6.95, "ionic_permittivity": 16.8, "refractive_index": 2.64, "principal_refractive_indices": [2.302, 2.302, 3.202], "birefringence": 0.9, "reflectance_below_the_gap": 0.203, "electronic_polarisability_Å3_per_formula_unit": 43.9, "static_permittivity_tensor": [[17.7, 0, 0], [0, 17.7, 0], [0, 0, 36.0]], "electronic_permittivity_tensor": [[5.3, 0, 0], [0, 5.3, 0], [0, 0, 10.3]], "born_charges_e": [{"site": "Ba1", "mean": 3.26, "tensor": [[3.14, 0, 0], [0, 3.14, 0], [0, 0, 3.5]]}, {"site": "Ba2", "mean": 2.75, "tensor": [[3.11, 0, 0], [0, 3.11, 0], [0, 0, 2.03]]}, {"site": "Ir1", "mean": 4.18, "tensor": [[1.3, 0, 0], [0, 1.3, 0], [0, 0, 9.94]]}, {"site": "Ir2", "mean": 1.38, "tensor": [[2.52, 0, 0], [0, 2.52, 0], [0, 0, -0.91]]}, {"site": "Ta", "mean": 9.93, "tensor": [[8.51, 0, 0], [0, 8.51, 0], [0, 0, 12.78]]}, {"site": "O1", "mean": -1.71, "tensor": [[-2.2, 0.66, -0.05], [0.66, -1.43, 0.03], [-0.23, 0.13, -1.5]]}, {"site": "O2", "mean": -3.1, "tensor": [[-3.34, 1.03, -1.34], [1.03, -2.14, 0.77], [-2.67, 1.54, -3.83]]}], "infrared_active_frequencies_cm-1": [77, 81, 99, 115, 126, 175, 208, 219, 255, 299, 344, 345, 436, 476, 558, 604, 637, 650], "permittivity_that_each_adds": [3.35, 0.31, 0.87, 4.5, 0.01, 0.0, 0.21, 2.16, 0.54, 0.59, 0.71, 0.62, 0.0, 0.78, 1.22, 0.14, 0.25, 0.58], "other_optical_frequencies_cm-1": [78, 91, 105, 105, 121, 122, 164, 207, 249, 259, 286, 340, 375, 380, 459, 511, 601, 650, 680, 825], "highest_polar_longitudinal_frequency_cm-1": 735}, "structure": {"cell": {"a": 5.784, "c": 28.613}, "sites": [["Ba", "6c", 0, 0, 0.2145], ["Ba", "6c", 0, 0, 0.3706], ["Ir", "3a", 0, 0, 0], ["Ir", "6c", 0, 0, 0.0877], ["Ta", "3b", 0, 0, 0.5], ["O", "18h", 0.1598, 0.8402, 0.9563], ["O", "18h", 0.1632, 0.8368, 0.5394]], "relaxed_in": "r²SCAN", "starting_structure": "a guess, made by putting other elements into another crystal's structure, and relaxing or resizing it with learned potentials"}, "ground_state": {"method": "r²SCAN", "program": "dft", "energy_above_hull_meV_per_atom": 0, "magnetic_order": "none"}, "notes_on_the_results": {"notes": ["The k-mesh may be coarse for the vibrations. It wasn't refined further, since a small error in their forces would change the static permittivity by under 4%.", "The least direct gap is only 0.75 eV in r²SCAN, whose gaps are usually too narrow, so the electronic permittivity and the figures that grow with it may be too large. In our tests r²SCAN's ε∞ was 7% above measurement in GaAs, but 29% in Cu₂O, whose band edge has d states.", "Of the 16.8 that the ions add to the mean permittivity, 4.50 comes from the vibration at 115 cm⁻¹ (kinetic energy 63% Ba and 30% Ir), 3.35 from that at 77 cm⁻¹ (73% Ba and 20% Ir) and 2.16 from that at 219 cm⁻¹ (71% Ir and 18% Ta). The polar vibrations' mean frequency, weighted by what each adds and taken over inverse squares, is 123 cm⁻¹.", "The lowest optical vibration's kinetic energy is 73% Ba and 20% Ir, and the highest one's 99% O.", "The structure's symmetry forbids piezoelectricity.", "The remaining notes are on the crystal's structure and ground state.", "In r²SCAN, a gap as narrow as this crystal's is often half the real one, or less."], "on_the_method": {"known_error": "In our tests against measurements, in r²SCAN, electronic permittivities over 5, in transition metals' compounds, were typically 16% too high (12 crystals), and static ones from 20 to 40 were 16% off (20, mostly measured at room temperature)."}}, "run_times": {"this_property": ["r²SCAN DFPT Γ-point phonons, permittivity and Born charges with their ground state (20 atoms, 196 k-points, further k-points of its own for the field's response): 2.4 min on 16 vCPUs (Intel Xeon)."]}}